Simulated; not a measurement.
{"formula": "LaRu2As2", "space_group": "P4/nmm", "property": "relaxed structure and formation energy", "method": {"name": "r²SCAN", "program": "dft", "known_error": "On compounds other than oxides and halides in our tests, it missed measured formation enthalpies by 0.06 eV per atom and volumes by 1.6% on average. Its competing phases and elements may have used any of our builds. Put on one zero, their energies agreed within 0.13 meV per atom in nine of ten, but about one magnetic run in fifty ended in another state."}, "notes": ["A learned potential took the relaxation's first steps, and DFT finished it. No distortion of lower symmetry was looked for, except any that an order of spins or orbitals brings, so the crystal may be unstable against one.", "The hull is built from a list of measured and predicted phases of these elements, in the same method. Most of those were relaxed by a learned potential and then loosely by DFT, which in a few left the potential's cell as it was.", "In our tests the cohesive energies of 22 transition metals missed by 0.4 eV per atom on average, and a compound carries its elements' errors in proportion.", "The states at the Fermi level are averaged over about 0.1 eV.", "A label such as Ru1 counts that element's sites, in the structure's order.", "The formation energy is relative to double hcp La, hcp Ru and black As (not its usual form)."], "structure": {"origin_choice": 2, "cell": {"a": 4.35, "c": 9.749}, "sites": [["La", "2c", 0.25, 0.25, 0.2573], ["Ru", "2a", 0.75, 0.25, 0], ["Ru", "2c", 0.25, 0.25, 0.619], ["As", "2b", 0.75, 0.25, 0.5], ["As", "2c", 0.25, 0.25, 0.8734]], "relaxed_in": "r²SCAN", "before_relaxation": {"source": "a calculated one from the Alexandria database", "space_group": "P4/nmm", "origin_choice": 2, "cell": {"a": 4.352, "c": 9.881}, "sites": [["La", "2c", 0.25, 0.25, 0.2568], ["Ru", "2a", 0.75, 0.25, 0], ["Ru", "2c", 0.25, 0.25, 0.6205], ["As", "2b", 0.75, 0.25, 0.5], ["As", "2c", 0.25, 0.25, 0.8727]]}}, "values": {"formation_energy_eV_per_atom": -0.805, "energy_above_hull_meV_per_atom": 65, "cohesive_energy_eV_per_atom": 5.26, "band_gap_eV": 0.0, "states_at_fermi_level_per_eV_per_atom": 0.63, "unenhanced_sommerfeld_coefficient_mJ_per_K2_per_mol_of_atoms": 1.48, "density_g_per_cm3": 8.84, "volume_Å3_per_atom": 18.44, "magnetic_order": "none", "dimensions_of_bonding": 3, "is_polar": false, "nearest_neighbours_Å": {"Ru–As": 2.46, "La–As": 3.21}, "neighbours": {"La": "8 As (4 at 3.21 and 4 at 3.33 Å) and 9 Ru (4 at 3.30, 4 at 3.32 and 1 at 3.53 Å) [1 more As at 3.74 Å]", "Ru1": "4 As at 2.50 Å, 4 Ru at 3.08 Å and 4 La at 3.32 Å [RuAs₄ tetrahedron, angles 104 to 121°]", "Ru2": "5 As (4 at 2.46 and 1 at 2.48 Å) and 5 La (4 at 3.30 and 1 at 3.53 Å) [distorted RuAs₅ square pyramid]", "As1": "4 Ru at 2.46 Å and 4 La at 3.21 Å", "As2": "5 Ru (1 at 2.48 and 4 at 2.50 Å) and 4 La at 3.33 Å"}, "lowest_mixture_of_other_formulas": [{"formula": "LaAs", "space_group": "Fm-3m", "share_of_atoms": 0.4, "formation_energy_eV_per_atom": -1.838, "structure_is_from": "the Materials Project"}, {"formula": "RuAs2", "space_group": "Pnnm", "share_of_atoms": 0.3, "formation_energy_eV_per_atom": -0.451, "structure_is_from": "the Materials Project"}, {"formula": "Ru", "share_of_atoms": 0.3}], "energy_above_that_mixture_meV_per_atom": 65}, "measured": ["Measured on LaRu2As2 (I4/mmm): band gap 0 eV (a metal, no gap)."], "notes_on_the_results": {"notes": ["Through its 8 As, La shares faces with 4 La and 5 Ru, edges with 4 La and 4 Ru, and corners with 4 La and 12 Ru. Through its 4 As, Ru1 shares edges with 4 La and 4 Ru, and corners with 8 La and 8 Ru (Ru–As–Ru 120 to 121°). Through its 5 As, Ru2 shares faces with 5 La, edges with 4 Ru, and corners with 4 La and 8 Ru (Ru–As–Ru 120 to 124°).", "Another structure of this formula, one from the Materials Project in space group I4/mmm, lies 57 meV per atom below the crystal. That structure has a formation energy of −0.863 eV per atom and 19.1 Å³ per atom, and is listed with 5 atoms in its primitive cell. On its own mesh of k-points, that structure's gap is zero in r²SCAN. The Materials Project or the COD lists a sample in that space group.", "No lower state came from starting with parallel or opposed spins."]}, "run_times": {"relaxation_and_ground_state": ["The learned potential PET-MAD, first guess at the structure, which DFT may not use (10 atoms): 14 s on 4 vCPUs (AMD EPYC).", "r²SCAN single point, 8 runs (10 atoms): from 11 s (196 k-points, light settings) to 31 s (192 k-points, spin-polarised, light settings) on 4 vCPUs (Intel Xeon), summing to 2.9 min.", "r²SCAN single point, 4 runs (20 atoms, spin-polarised, light settings): from 24 s (98 k-points) to 38 s (96 k-points) on 16 vCPUs (Intel Xeon), summing to 1.9 min.", "r²SCAN relaxation (10 atoms, 196 k-points, 5 steps): 26 s on 4 vCPUs (Intel Xeon).", "r²SCAN single point with band energies (10 atoms, 256 k-points, bands at 126 k-points): 19 s on 16 vCPUs (Intel Xeon).", "Together these used 49 vCPU-minutes."]}}